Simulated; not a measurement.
{"formula": "Cu4TeSe2S", "space_group": "I-4", "property": "plasma frequency and Fermi velocity", "method": {"name": "r²SCAN", "program": "The DFT code and BoltzTraP2 26.3.1", "known_error": "In our tests on 28 metals, its plasma frequencies missed the measured ones by 13% in the median and were mostly too high, most of all in the magnets Fe and FeSn, at 1.7 and 2.6 times the measured."}, "notes": ["BoltzTraP2 interpolated the bands from 476 irreducible k-points. The sums over the Fermi surface are at 300 K, without spin–orbit coupling. The plasma frequency is Drude's, unscreened. All electrons are taken to have one mean free path λ, which isn't calculated. Correlations that make electrons heavier are left out."], "structure": {"cell": {"a": 5.45, "c": 10.995}, "sites": [["Cu", "8g", 0.2256, 0.2465, 0.6369], ["Te", "2a", 0, 0, 0], ["Se", "2b", 0, 0, 0.5], ["Se", "2c", 0, 0.5, 0.25], ["S", "2d", 0, 0.5, 0.75]], "relaxed_in": "r²SCAN", "starting_structure": "a calculated one from the Alexandria database"}, "values": {"plasma_frequency_eV": 4.01, "rms_fermi_velocity_1e5_m_per_s": 4.23, "resistivity_times_mean_free_path_1e-16_ohm_m2": 14.7, "lowest_plasma_frequency_eV": 3.95, "highest_plasma_frequency_eV": 4.03, "resistivity_times_mean_free_path_along_best_axis_1e-16_ohm_m2": 14.4, "resistivity_times_mean_free_path_along_worst_axis_1e-16_ohm_m2": 15.2}, "ground_state": {"method": "r²SCAN", "program": "dft", "energy_above_hull_meV_per_atom": 17, "magnetic_order": "none"}, "notes_on_the_results": {"notes": ["The plasma frequency is 4.03 eV in the ab plane and 3.95 along c, with a root mean square of 4.01. On their own k-mesh, these sums have 0.70 states per eV and atom at the Fermi level.", "The resistivity times λ is 14.4 × 10⁻¹⁶ Ω m² in the ab plane and 15.2 along c, with a harmonic mean of 14.7."]}, "run_times": {"this_property": ["r²SCAN single point with band energies (8 atoms, 245 k-points, bands at 67 k-points): 25 s on 4 vCPUs (AMD EPYC).", "r²SCAN single point with band energies, 4 runs (8 atoms, 245 k-points): from 16 s (bands at 242 k-points) to 28 s (bands at 320 k-points) on 16 vCPUs (AMD EPYC), summing to 93 s.", "BoltzTraP2, band interpolation and Boltzmann transport, 3 runs (8 atoms, 6 bands): from 5 s (67 irreducible k-points) to 5 s (476 irreducible k-points) on 4 vCPUs (Intel Xeon), summing to 15 s.", "Together these used 27 vCPU-minutes."]}}